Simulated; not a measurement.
{"formula": "Ta3Au4", "space_group": "I4/mmm", "property": "orbital make-up of the electronic states", "method": {"name": "r²SCAN, with Löwdin's projections of the states", "program": "our DFT code", "known_error": "In our tests on 61 crystals, our DFT code and VASP agreed within 0.05 eV on a centre and 1 point on a share nine times in ten, but another choice of orbitals often changes a share by 10 to 60% of itself, and typically moves a centre by 0.1 eV, or by 0.3 for an early metal's d and 0.7 for a metal's p."}, "notes": ["Our DFT code projects the states on free atoms' orbitals, made orthogonal by Löwdin's method, and our own script averages over energy, so counts and shares are approximate.", "A shell's centre is the mean energy of the middle 80% of its filled states, over all its element's atoms, and its marks are the means around their 10% and 90% points. Its count includes its share of the bonds, so a formally empty shell has one too.", "Energies are from the Fermi level, and states are counted down to −12 eV, or −17 for Ta 5d. A shell may have gaps between its marks, so its centre is a mean and needn't be a level. Weight in a distant band can pull a mark far out, and the centre too.", "Densities of states are of both spins, and are converged to about 5%, except beside narrow peaks and in dips. Those at the Fermi level are averaged over about 0.1 eV, so beside a steep edge they take in its tail.", "The rest of the states lies in shells that aren't named, such as most elements' outer s, or in no orbital, as between the atoms. Most metals' empty p shells aren't projected on, so their neighbours' counts and shares take in part of that weight.", "These states are calculated without spin–orbit coupling, which would split Au 5d and Ta 5d."], "caution": "The crystal's structure or ground state is in some doubt; see the notes after the results.", "structure": {"cell": {"a": 3.434, "c": 20.693}, "sites": [["Ta", "2a", 0, 0, 0], ["Ta", "4e", 0, 0, 0.2857], ["Au", "4e", 0, 0, 0.1408], ["Au", "4e", 0, 0, 0.4292]], "relaxed_in": "r²SCAN", "starting_structure": "a calculated one from the Alexandria database"}, "values": {"filled_shells": {"Ta 5d": {"electrons_per_atom": 4.1, "centre_eV": -2.66, "lower_mark_eV": -6.6, "upper_mark_eV": -0.3}, "Au 5d": {"electrons_per_atom": 9.5, "centre_eV": -5.63, "lower_mark_eV": -7.2, "upper_mark_eV": -3.7}}, "states_at_the_fermi_level_per_eV_per_atom": 0.7, "mean_states_per_eV_per_atom_in_ranges_from_the_fermi_level": {"−1.5 to 0 eV": 0.51, "−0.3 to 0 eV": 0.66, "0 to 0.3 eV": 0.62, "0 to 1.5 eV": 0.72}, "shares_at_the_fermi_level_percent": {"Ta 5d": 80, "Au 5d": 11, "the rest": 9}, "states_at_the_fermi_level_per_eV_per_atom_of_its_element": {"Ta 5d": 1.3, "Au 5d": 0.14}}, "ground_state": {"method": "r²SCAN", "program": "our DFT code", "energy_above_hull_meV_per_atom": 65, "magnetic_order": "none", "kind_of_order_is_decided_in_this_method": false}, "notes_on_the_results": {"notes": ["Within 1.5 eV of the Fermi level the density of states, per eV and atom and averaged over about 0.1 eV, is highest (1.08) at the upper end of that range. Within 1.5 eV of the Fermi level it is lowest (0.38) at the lower end of that range.", "The remaining notes are on the crystal's structure and ground state.", "The magnetic order is undecided, since the lowest states are too close to rank with confidence."]}, "run_times": {"this_property": ["Our DFT code, r²SCAN single point with density of states (7 atoms, 11×11×11 k-mesh, 19×19×19 k-mesh for the density of states): 17 s on 16 vCPUs (AMD EPYC)."]}}